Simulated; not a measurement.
{"series": "A free film of a compound in the phase zinc blende (F-43m) with (110) faces, 3 layers of cations thick, at its crystal's own lattice, bare", "what_changes": "the compound", "about": "These values are gathered from the members' own records, and the series may have further members that aren't given here. A pair of members is compared in the methods that have both. The methods disagree on it if two put it in opposite orders, each by more than any stated margin, and it's otherwise too close to tell if one is within that margin. Signs are counted likewise. A percentage is null where the mean size is within the margin. Agreement between methods doesn't show that they're right.", "quantities": [{"quantity": "the mean surface energy of its two faces, in J/m²", "methods_and_checks": ["Single points, in VASP unless another code is named, on r²SCAN+rVV10 structures that the learned potential PET-MAD searched, at 0 K with static nuclei. One-shot HSE06 is HSE06's energy and levels on r²SCAN+rVV10's orbitals, without self-consistency. r²SCAN+rVV10's bare surface energies, as means over Wulff shapes, against 17 measured on oxides, nearly all by calorimetry on powders: 28% off on average (our mark is 25%), and 7 are too large in size; the changes between them are 79% off (mark 50%), and 37 of 49 go the right way. This missed our marks. The measurements disagree too: monoclinic ZrO2 has 3.45 J/m² by its heat of solution (Radha et al., 2009), and 1.93 by that of adsorbing water (Drazin and Castro, 2015). r²SCAN+rVV10's shifts of the outer atoms, against 18 from diffraction on TiO2, Al2O3, MgO and ZnO: 64% off on average (our mark is 40%), and 12 are too large in size; 16 of 18 have the right sign. This missed our marks. A search with twice the effort, from another seed, found a lower form, by over 0.02 J/m², in 0 of 40 bare films that keep their phase. The largest gain was 0.00 J/m², or 0% of their mean surface energy. The records give the forms so found, but a film with no such start may have missed as much."], "members": [{"member": "AlN", "r²SCAN+rVV10": 2.819, "r²SCAN": 2.64, "PBEsol": 2.544, "LDA": 2.685, "one-shot HSE06": 2.554, "HSE06": 2.548}, {"member": "GaN", "r²SCAN+rVV10": 2.313, "r²SCAN": 2.102, "PBEsol": 2.012, "LDA": 2.209, "one-shot HSE06": 2.017, "HSE06": 2.011}, {"member": "ZnO", "r²SCAN+rVV10": 1.367, "r²SCAN": 1.197, "PBEsol": 1.08, "LDA": 1.247, "one-shot HSE06": 1.066, "HSE06": 1.063}], "agreement": {"margin": 0.02, "all methods": {"on_each_member's_sign": {"agree": 3, "disagree": 0}, "on_each_pair's_order": {"agree": 3, "disagree": 0}}, "r²SCAN against r²SCAN+rVV10": {"on_each_member's_sign": {"agree": 3, "disagree": 0}, "on_each_pair's_order": {"agree": 3, "disagree": 0}, "mean_difference": -0.187, "mean_absolute_difference_as_percent_of_the_mean_size": 8.6, "mean_absolute_difference_in_changes_between_members_as_percent_of_their_mean_size": 2.8}, "PBEsol against r²SCAN+rVV10": {"on_each_member's_sign": {"agree": 3, "disagree": 0}, "on_each_pair's_order": {"agree": 3, "disagree": 0}, "mean_difference": -0.288, "mean_absolute_difference_as_percent_of_the_mean_size": 13.3, "mean_absolute_difference_in_changes_between_members_as_percent_of_their_mean_size": 1.8}, "LDA against r²SCAN+rVV10": {"on_each_member's_sign": {"agree": 3, "disagree": 0}, "on_each_pair's_order": {"agree": 3, "disagree": 0}, "mean_difference": -0.119, "mean_absolute_difference_as_percent_of_the_mean_size": 5.5, "mean_absolute_difference_in_changes_between_members_as_percent_of_their_mean_size": 2.1}, "one-shot HSE06 against r²SCAN+rVV10": {"on_each_member's_sign": {"agree": 3, "disagree": 0}, "on_each_pair's_order": {"agree": 3, "disagree": 0}, "mean_difference": -0.287, "mean_absolute_difference_as_percent_of_the_mean_size": 13.3, "mean_absolute_difference_in_changes_between_members_as_percent_of_their_mean_size": 2.5}, "HSE06 against r²SCAN+rVV10": {"on_each_member's_sign": {"agree": 3, "disagree": 0}, "on_each_pair's_order": {"agree": 3, "disagree": 0}, "mean_difference": -0.292, "mean_absolute_difference_as_percent_of_the_mean_size": 13.5, "mean_absolute_difference_in_changes_between_members_as_percent_of_their_mean_size": 2.3}}}, {"quantity": "the film's energy over the compound's usual crystal, in meV per cation", "methods_and_checks": ["Single points, in VASP unless another code is named, on r²SCAN+rVV10 structures that the learned potential PET-MAD searched, at 0 K with static nuclei. One-shot HSE06 is HSE06's energy and levels on r²SCAN+rVV10's orbitals, without self-consistency. r²SCAN+rVV10's bare surface energies, as means over Wulff shapes, against 17 measured on oxides, nearly all by calorimetry on powders: 28% off on average (our mark is 25%), and 7 are too large in size; the changes between them are 79% off (mark 50%), and 37 of 49 go the right way. This missed our marks. The measurements disagree too: monoclinic ZrO2 has 3.45 J/m² by its heat of solution (Radha et al., 2009), and 1.93 by that of adsorbing water (Drazin and Castro, 2015). r²SCAN+rVV10's shifts of the outer atoms, against 18 from diffraction on TiO2, Al2O3, MgO and ZnO: 64% off on average (our mark is 40%), and 12 are too large in size; 16 of 18 have the right sign. This missed our marks. A search with twice the effort, from another seed, found a lower form, by over 0.02 J/m², in 0 of 40 bare films that keep their phase. The largest gain was 0.00 J/m², or 0% of their mean surface energy. The records give the forms so found, but a film with no such start may have missed as much."], "members": [{"member": "AlN", "r²SCAN+rVV10": 1626.2, "r²SCAN": 1526.2, "PBEsol": 1469.0, "LDA": 1549.0, "one-shot HSE06": 1481.7, "HSE06": 1478.1}, {"member": "GaN", "r²SCAN+rVV10": 1392.1, "r²SCAN": 1266.5, "PBEsol": 1211.0, "LDA": 1327.9, "one-shot HSE06": 1220.3, "HSE06": 1216.6}, {"member": "ZnO", "r²SCAN+rVV10": 848.2, "r²SCAN": 745.3, "PBEsol": 670.1, "LDA": 771.6, "one-shot HSE06": 670.8, "HSE06": 668.5}], "agreement": {"margin": 3.0, "all methods": {"on_each_member's_sign": {"agree": 3, "disagree": 0}, "on_each_pair's_order": {"agree": 3, "disagree": 0}}, "r²SCAN against r²SCAN+rVV10": {"on_each_member's_sign": {"agree": 3, "disagree": 0}, "on_each_pair's_order": {"agree": 3, "disagree": 0}, "mean_difference": -110.0, "mean_absolute_difference_as_percent_of_the_mean_size": 8.5, "mean_absolute_difference_in_changes_between_members_as_percent_of_their_mean_size": 3.3}, "PBEsol against r²SCAN+rVV10": {"on_each_member's_sign": {"agree": 3, "disagree": 0}, "on_each_pair's_order": {"agree": 3, "disagree": 0}, "mean_difference": -172.0, "mean_absolute_difference_as_percent_of_the_mean_size": 13.4, "mean_absolute_difference_in_changes_between_members_as_percent_of_their_mean_size": 3.1}, "LDA against r²SCAN+rVV10": {"on_each_member's_sign": {"agree": 3, "disagree": 0}, "on_each_pair's_order": {"agree": 3, "disagree": 0}, "mean_difference": -72.7, "mean_absolute_difference_as_percent_of_the_mean_size": 5.6, "mean_absolute_difference_in_changes_between_members_as_percent_of_their_mean_size": 1.7}, "one-shot HSE06 against r²SCAN+rVV10": {"on_each_member's_sign": {"agree": 3, "disagree": 0}, "on_each_pair's_order": {"agree": 3, "disagree": 0}, "mean_difference": -165.0, "mean_absolute_difference_as_percent_of_the_mean_size": 12.8, "mean_absolute_difference_in_changes_between_members_as_percent_of_their_mean_size": 4.2}, "HSE06 against r²SCAN+rVV10": {"on_each_member's_sign": {"agree": 3, "disagree": 0}, "on_each_pair's_order": {"agree": 3, "disagree": 0}, "mean_difference": -168.0, "mean_absolute_difference_as_percent_of_the_mean_size": 13.0, "mean_absolute_difference_in_changes_between_members_as_percent_of_their_mean_size": 4.1}}}, {"quantity": "the film's gap, in eV", "methods_and_checks": ["Single points, in VASP unless another code is named, on r²SCAN+rVV10 structures that the learned potential PET-MAD searched, at 0 K with static nuclei. One-shot HSE06 is HSE06's energy and levels on r²SCAN+rVV10's orbitals, without self-consistency. The crystals' ionisation energies in HSE06, one-shot or self-consistent, against 9 from photoemission on oxides and GaN: 7% off on average (our mark is 10%), and 3 are too large in size; the changes between them are 71% off (mark 50%), and 24 of 27 go the right way. This missed our marks. A search with twice the effort, from another seed, found a lower form, by over 0.02 J/m², in 0 of 40 bare films that keep their phase. The largest gain was 0.00 J/m², or 0% of their mean surface energy. The records give the forms so found, but a film with no such start may have missed as much. One-shot gaps are wider than self-consistent ones by 10% in TiO2, 32% in CeO2, and within 5% of them in our other compounds that had both."], "members": [{"member": "AlN", "r²SCAN+rVV10": 2.03, "one-shot HSE06": 2.78, "HSE06": 2.79}, {"member": "GaN", "r²SCAN+rVV10": 1.55, "one-shot HSE06": 2.38, "HSE06": 2.38}, {"member": "ZnO", "r²SCAN+rVV10": 1.78, "one-shot HSE06": 3.12, "HSE06": 3.03}], "agreement": {"margin": 0.05, "all methods": {"on_each_member's_sign": {"agree": 3, "disagree": 0}, "on_each_pair's_order": {"agree": 2, "disagree": 1}}, "one-shot HSE06 against r²SCAN+rVV10": {"on_each_member's_sign": {"agree": 3, "disagree": 0}, "on_each_pair's_order": {"agree": 2, "disagree": 1}, "mean_difference": 0.973, "mean_absolute_difference_as_percent_of_the_mean_size": 54.5, "mean_absolute_difference_in_changes_between_members_as_percent_of_their_mean_size": 122.9}, "HSE06 against r²SCAN+rVV10": {"on_each_member's_sign": {"agree": 3, "disagree": 0}, "on_each_pair's_order": {"agree": 2, "disagree": 1}, "mean_difference": 0.947, "mean_absolute_difference_as_percent_of_the_mean_size": 53.0, "mean_absolute_difference_in_changes_between_members_as_percent_of_their_mean_size": 102.1}}}, {"quantity": "the crystal's ionisation energy through the film's faces, as their mean, in eV", "methods_and_checks": ["Single points, in VASP unless another code is named, on r²SCAN+rVV10 structures that the learned potential PET-MAD searched, at 0 K with static nuclei. One-shot HSE06 is HSE06's energy and levels on r²SCAN+rVV10's orbitals, without self-consistency. The crystals' ionisation energies in HSE06, one-shot or self-consistent, against 9 from photoemission on oxides and GaN: 7% off on average (our mark is 10%), and 3 are too large in size; the changes between them are 71% off (mark 50%), and 24 of 27 go the right way. This missed our marks. A search with twice the effort, from another seed, found a lower form, by over 0.02 J/m², in 0 of 40 bare films that keep their phase. The largest gain was 0.00 J/m², or 0% of their mean surface energy. The records give the forms so found, but a film with no such start may have missed as much. One-shot gaps are wider than self-consistent ones by 10% in TiO2, 32% in CeO2, and within 5% of them in our other compounds that had both."], "members": [{"member": "AlN", "r²SCAN+rVV10": 6.29, "one-shot HSE06": 6.86, "HSE06": 6.73}, {"member": "GaN", "r²SCAN+rVV10": 5.99, "one-shot HSE06": 6.54, "HSE06": 6.38}, {"member": "ZnO", "r²SCAN+rVV10": 5.97, "one-shot HSE06": 7.02, "HSE06": 6.7}], "agreement": {"margin": 0.05, "all methods": {"on_each_member's_sign": {"agree": 3, "disagree": 0}, "on_each_pair's_order": {"agree": 1, "disagree": 1, "too_close_to_tell": 1}}, "one-shot HSE06 against r²SCAN+rVV10": {"on_each_member's_sign": {"agree": 3, "disagree": 0}, "on_each_pair's_order": {"agree": 1, "disagree": 1, "too_close_to_tell": 1}, "mean_difference": 0.723, "mean_absolute_difference_as_percent_of_the_mean_size": 11.9, "mean_absolute_difference_in_changes_between_members_as_percent_of_their_mean_size": 156.2}, "HSE06 against r²SCAN+rVV10": {"on_each_member's_sign": {"agree": 3, "disagree": 0}, "on_each_pair's_order": {"agree": 1, "disagree": 0, "too_close_to_tell": 2}, "mean_difference": 0.52, "mean_absolute_difference_as_percent_of_the_mean_size": 8.5, "mean_absolute_difference_in_changes_between_members_as_percent_of_their_mean_size": 106.3}}}, {"quantity": "the mean surface stress, in N/m", "methods_and_checks": ["Single points, in VASP unless another code is named, on r²SCAN+rVV10 structures that the learned potential PET-MAD searched, at 0 K with static nuclei. One-shot HSE06 is HSE06's energy and levels on r²SCAN+rVV10's orbitals, without self-consistency. It hasn't been checked against measurements. A search with twice the effort, from another seed, found a lower form, by over 0.02 J/m², in 0 of 40 bare films that keep their phase. The largest gain was 0.00 J/m², or 0% of their mean surface energy. The records give the forms so found, but a film with no such start may have missed as much."], "members": [{"member": "AlN", "r²SCAN+rVV10": -0.32}, {"member": "GaN", "r²SCAN+rVV10": 0.06}, {"member": "ZnO", "r²SCAN+rVV10": -0.58}]}]}